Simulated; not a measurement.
{"material": "amorphous Hf₀.₉Si₀.₁O₂ on InAs", "family": "amorphous insulators on silicon, germanium and other cubic channels", "design": {"channel": "InAs", "host": "Hf", "guest": "Si", "share": 0.1, "nitrogen": 0}, "what": "one cell of amorphous Hf₀.₉Si₀.₁O₂", "formula": "Hf30O66Si3", "method": "Quenched from the melt with the learned potential PET-MAD, which also gave the vibrations, and relaxed with its cell in r²SCAN (our DFT code). The gap with vibrations is from one snapshot, so its difference from the gap at rest is noisy. A gap is at Γ. It passes over one filled level for every 20 anions, and up to as many empty ones that are spread over fewer than ten atoms. The optical permittivity is from r²SCAN in VASP.", "check_against_measurements": {"summary": "This method failed its check, against internal photoemission from one group on 12 channels and photoemission from seven groups on silicon. Between channels, a change in the insulator's conduction edge over the channel's valence edge was 0.68 eV off (root mean square), where 0.5 was allowed and predicting no change gives 0.70. A change of insulator was 0.69 eV off for electrons, against 0.64, and 0.87 for holes, against 0.92. Without silica, both were about twice as far off as predicting no change. Against internal photoemission, the conduction edges of insulators other than silica lay 0.5 eV too low on silicon, on average, and 0.5 eV too high on germanium. Barriers for holes were 0.7 eV too high on average, and Al₂O₃'s and HfO₂'s on silicon 0.9 to 2.3 eV too high. Nine of the alloy channels weren't compared, SiGe among them. The channel's gap, which the barrier for electrons subtracts, is unchecked, as are the density, the permittivity and the bonds.", "properties": {}}, "caveats": ["By our own rule, a cell is partly crystallised if its cations' strongest Bragg peak is over half a perfect crystal's. Glassy ones have 0.15 to 0.4 of it, and some lie between.", "The hybrid's gaps of these glasses can miss those of real films by about 2 eV either way. Silica's is 9.9 eV against a measured 8.9 (Afanas'ev and Stesmans, 2000)."], "quench_ps": 13.8, "partly_crystallised": false, "density_g_cm3": 8.204, "optical_permittivity_zz": 3.857, "gap_ev": {"r2scan": 4.918, "hse06": 6.011, "dielectric_dependent_pbe0": 6.853, "dielectric_dependent_pbe0_with_vibrations": 6.474}, "cations": {"Hf": {"anions_around": 6.233, "median_bond_angstrom": 2.09}, "Si": {"anions_around": 4.0, "median_bond_angstrom": 1.632}}, "largest_force_left_ev_angstrom": 0.034, "structure_from_learned_potential": {"lattice_angstrom": [[10.977, 0.0, 0.0], [0.0, 10.977, 0.0], [0.0, 0.0, 10.977]], "sites_fractional": [["Hf", 0.1891, 0.9568, 0.7292], ["Hf", 0.1772, 0.7934, 0.178], ["Hf", 0.1157, 0.2438, 0.6905], ["Hf", 0.3069, 0.5246, 0.0512], ["Hf", 0.1954, 0.5916, 0.398], ["O", 0.6656, 0.5731, 0.9309], ["O", 0.8857, 0.404, 0.8685], ["Hf", 0.8857, 0.6847, 0.2308], ["O", 0.8606, 0.5589, 0.6307], ["O", 0.7581, 0.3765, 0.4397], ["O", 0.3077, 0.7043, 0.3111], ["O", 0.9651, 0.1969, 0.7806], ["O", 0.92, 0.9544, 0.8604], ["Hf", 0.1094, 0.0821, 0.2697], ["O", 0.4961, 0.8849, 0.3399], ["O", 0.8574, 0.846, 0.3198], ["O", 0.4119, 0.6871, 0.7149], ["O", 0.8376, 0.6045, 0.4036], ["Si", 0.8945, 0.126, 0.496], ["O", 0.6342, 0.8169, 0.6237], ["O", 0.5354, 0.7803, 0.8883], ["O", 0.2737, 0.5424, 0.5602], ["Hf", 0.7883, 0.9925, 0.2288], ["O", 0.9997, 0.0452, 0.4305], ["Hf", 0.0851, 0.4615, 0.8579], ["O", 0.449, 0.0343, 0.6268], ["Hf", 0.2291, 0.6831, 0.6849], ["Hf", 0.7211, 0.6701, 0.5475], ["O", 0.4478, 0.543, 0.1846], ["O", 0.4471, 0.2019, 0.3409], ["O", 0.8785, 0.7057, 0.0508], ["O", 0.0591, 0.2555, 0.2744], ["O", 0.2036, 0.1015, 0.609], ["O", 0.8005, 0.1396, 0.381], ["O", 0.1918, 0.3059, 0.8475], ["Hf", 0.4388, 0.0284, 0.2461], ["Hf", 0.4772, 0.8674, 0.7119], ["O", 0.6001, 0.6237, 0.4083], ["O", 0.2899, 0.3035, 0.5759], ["O", 0.8152, 0.0601, 0.6007], ["Hf", 0.6371, 0.2275, 0.3857], ["O", 0.9491, 0.0469, 0.1677], ["O", 0.1645, 0.1175, 0.093], ["O", 0.3132, 0.9073, 0.1688], ["Hf", 0.0041, 0.8574, 0.4781], ["Hf", 0.3086, 0.1812, 0.9668], ["Hf", 0.571, 0.1605, 0.7311], ["O", 0.2253, 0.5664, 0.8295], ["Hf", 0.0531, 0.4202, 0.2163], ["O", 0.6567, 0.5777, 0.694], ["O", 0.526, 0.7879, 0.1152], ["Hf", 0.4122, 0.3761, 0.2565], ["O", 0.6236, 0.0825, 0.2564], ["O", 0.851, 0.8022, 0.569], ["O", 0.7949, 0.7603, 0.8347], ["O", 0.2972, 0.8491, 0.6259], ["O", 0.054, 0.4687, 0.4029], ["Hf", 0.7893, 0.9162, 0.7107], ["Hf", 0.6821, 0.7454, 0.0162], ["O", 0.1334, 0.7929, 0.8032], ["O", 0.3525, 0.9307, 0.8415], ["O", 0.6969, 0.6548, 0.1936], ["O", 0.5545, 0.2174, 0.5495], ["O", 0.4268, 0.4319, 0.4316], ["O", 0.427, 0.0538, 0.0551], ["Hf", 0.9245, 0.4336, 0.521], ["Si", 0.373, 0.4282, 0.5686], ["Hf", 0.8046, 0.5653, 0.8113], ["O", 0.1039, 0.8879, 0.3128], ["O", 0.2786, 0.0675, 0.358], ["O", 0.9611, 0.2493, 0.5433], ["O", 0.7398, 0.9078, 0.0832], ["O", 0.8761, 0.4828, 0.2096], ["O", 0.6037, 0.3569, 0.2549], ["O", 0.9814, 0.614, 0.8422], ["O", 0.2884, 0.7087, 0.0411], ["O", 0.1126, 0.7082, 0.5182], ["O", 0.6321, 0.9932, 0.775], ["Hf", 0.7108, 0.4988, 0.302], ["Hf", 0.0119, 0.066, 0.9866], ["Hf", 0.3999, 0.8653, 0.0029], ["Si", 0.8539, 0.2571, 0.8591], ["O", 0.0702, 0.6471, 0.2443], ["O", 0.4591, 0.4388, 0.684], ["O", 0.2374, 0.4635, 0.2552], ["O", 0.429, 0.4815, 0.939], ["O", 0.8802, 0.1945, 0.9903], ["O", 0.7202, 0.2441, 0.7992], ["Hf", 0.5109, 0.5673, 0.8078], ["Hf", 0.9776, 0.7853, 0.9103], ["O", 0.0726, 0.8721, 0.044], ["Hf", 0.4934, 0.7142, 0.2809], ["O", 0.4351, 0.1954, 0.8375], ["Hf", 0.3592, 0.1416, 0.5122], ["O", 0.0342, 0.9301, 0.6361], ["O", 0.1208, 0.4625, 0.0432], ["O", 0.3435, 0.3132, 0.0951], ["O", 0.1628, 0.0792, 0.8666], ["O", 0.0577, 0.418, 0.6695]]}, "structure_after_r2scan": {"lattice_angstrom": [[10.834, 0.167, -0.192], [0.167, 11.269, 0.18], [-0.192, 0.18, 10.776]], "sites_fractional": [["Hf", 0.1855, 0.9549, 0.718], ["Hf", 0.1812, 0.7885, 0.1838], ["Hf", 0.1136, 0.2313, 0.6975], ["Hf", 0.3014, 0.5315, 0.0433], ["Hf", 0.2059, 0.5761, 0.4035], ["O", 0.663, 0.5947, 0.9277], ["O", 0.8804, 0.4127, 0.8725], ["Hf", 0.8867, 0.6778, 0.2334], ["O", 0.8669, 0.5632, 0.6351], ["O", 0.7599, 0.3768, 0.4506], ["O", 0.3108, 0.6951, 0.3205], ["O", 0.9547, 0.2033, 0.796], ["O", 0.9178, 0.9583, 0.8556], ["Hf", 0.1142, 0.0731, 0.2569], ["O", 0.5049, 0.868, 0.3392], ["O", 0.8692, 0.8406, 0.3119], ["O", 0.4195, 0.6887, 0.7447], ["O", 0.8404, 0.5954, 0.4059], ["Si", 0.902, 0.1348, 0.4757], ["O", 0.6302, 0.8154, 0.618], ["O", 0.5485, 0.8332, 0.8938], ["O", 0.2639, 0.5352, 0.5887], ["Hf", 0.7959, 0.9941, 0.2306], ["O", 0.9975, 0.0407, 0.4154], ["Hf", 0.0828, 0.4588, 0.8571], ["O", 0.4429, 0.035, 0.6264], ["Hf", 0.2347, 0.6856, 0.6924], ["Hf", 0.7218, 0.6709, 0.5446], ["O", 0.4509, 0.5375, 0.1904], ["O", 0.4454, 0.2024, 0.3415], ["O", 0.8751, 0.7179, 0.0511], ["O", 0.0791, 0.2472, 0.2708], ["O", 0.1934, 0.0981, 0.596], ["O", 0.8184, 0.1698, 0.3495], ["O", 0.1935, 0.3044, 0.8564], ["Hf", 0.4424, 0.0185, 0.2568], ["Hf", 0.4849, 0.8722, 0.7137], ["O", 0.5999, 0.6091, 0.4113], ["O", 0.2823, 0.296, 0.5943], ["O", 0.8044, 0.0719, 0.567], ["Hf", 0.6418, 0.2206, 0.393], ["O", 0.9519, 0.0425, 0.1542], ["O", 0.163, 0.1146, 0.0755], ["O", 0.3135, 0.9044, 0.1749], ["Hf", 0.0075, 0.8533, 0.4698], ["Hf", 0.3082, 0.1872, 0.9695], ["Hf", 0.5727, 0.1639, 0.7331], ["O", 0.2272, 0.5617, 0.8433], ["Hf", 0.0563, 0.411, 0.2176], ["O", 0.6568, 0.5786, 0.6906], ["O", 0.5202, 0.773, 0.1097], ["Hf", 0.4091, 0.3733, 0.2561], ["O", 0.6271, 0.0696, 0.2856], ["O", 0.847, 0.8036, 0.5495], ["O", 0.8044, 0.7681, 0.8167], ["O", 0.2996, 0.8447, 0.6242], ["O", 0.0622, 0.4595, 0.4064], ["Hf", 0.8024, 0.9219, 0.6885], ["Hf", 0.6798, 0.7591, 0.0174], ["O", 0.1317, 0.7928, 0.7964], ["O", 0.3391, 0.9317, 0.839], ["O", 0.698, 0.6543, 0.1975], ["O", 0.5469, 0.221, 0.5525], ["O", 0.38, 0.4369, 0.4337], ["O", 0.4293, 0.0497, 0.0645], ["Hf", 0.9266, 0.4355, 0.525], ["Si", 0.3583, 0.4186, 0.5821], ["Hf", 0.8081, 0.5805, 0.8144], ["O", 0.1138, 0.8883, 0.3148], ["O", 0.2847, 0.061, 0.3575], ["O", 0.9712, 0.2446, 0.5408], ["O", 0.7274, 0.9164, 0.0914], ["O", 0.8776, 0.4798, 0.2102], ["O", 0.6022, 0.353, 0.2658], ["O", 0.9876, 0.6163, 0.8574], ["O", 0.2875, 0.7102, 0.0439], ["O", 0.1192, 0.7053, 0.5179], ["O", 0.649, 0.0028, 0.756], ["Hf", 0.7114, 0.4924, 0.3018], ["Hf", 0.0018, 0.0777, 0.9683], ["Hf", 0.3966, 0.8751, 0.0051], ["Si", 0.8427, 0.2725, 0.867], ["O", 0.073, 0.6492, 0.2518], ["O", 0.4661, 0.4231, 0.6849], ["O", 0.2356, 0.4693, 0.2428], ["O", 0.4389, 0.4808, 0.951], ["O", 0.8664, 0.2033, 0.9997], ["O", 0.7082, 0.2635, 0.8009], ["Hf", 0.515, 0.547, 0.8061], ["Hf", 0.9816, 0.7899, 0.9097], ["O", 0.079, 0.8709, 0.0416], ["Hf", 0.4933, 0.7038, 0.2794], ["O", 0.4346, 0.186, 0.8401], ["Hf", 0.3537, 0.1451, 0.5112], ["O", 0.0134, 0.9316, 0.6331], ["O", 0.1156, 0.4551, 0.0429], ["O", 0.344, 0.3104, 0.0956], ["O", 0.1521, 0.0871, 0.8386], ["O", 0.0515, 0.4066, 0.6761]]}, "run_times": ["r²SCAN and HSE06 on the channel's crystal in our DFT code (8 atoms): 52 s on 16 vCPUs (AMD EPYC).", "melt, quench and vibrations of the glass with PET-MAD, 6 runs (99 atoms): 1,576 to 2,757 s each on 4 vCPUs (AMD EPYC).", "r²SCAN relaxation of the glass in our DFT code, 6 runs (99 atoms): 158 to 299 s each on 16 vCPUs (AMD EPYC, Intel Xeon).", "levels of the glass in our DFT code, once with HSE06 and twice with dielectric-dependent PBE0, 6 runs (99 atoms): 419 to 753 s each on 16 vCPUs (AMD EPYC, Intel Xeon).", "melt and quench of the insulator on the channel with PET-MAD, 10 runs (250 atoms): 681 to 1,716 s each on 16 vCPUs (AMD EPYC, Intel Xeon).", "r²SCAN relaxation of the stack in our DFT code, 10 runs (250 atoms): 409 to 1,880 s each on 16 vCPUs (AMD EPYC, Intel Xeon)."]}